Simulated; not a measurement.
{"formula": "Sc6AsTe3Se2", "space_group": "C2/m", "property": "electric field gradients and quadrupole couplings", "method": {"name": "r²SCAN", "program": "dft", "known_error": "In our tests on 74 crystals, 83 quadrupole couplings of various elements lay typically 10% from the measured ones, and within 25% four times in five, though small ones can be far off."}, "notes": ["The gradients are for atoms at rest. Vzz is the tensor's principal value of largest size. A coupling is the size of eQVzz/h, for the isotope's tabulated quadrupole moment Q (Stone, IAEA, INDC(NDS)-0833, 2021). A site's number counts its element's sites in the structure's order.", "Spin–orbit coupling is left out, which can move the gradients at and beside Te. In our tests it moved some heavy elements' by next to nothing, and Bi's in Bi₂Se₃ by over half."], "caution": "Some of these results are doubtful; see the notes after them.", "values": {"sites": {"Sc1": {"Vzz_1e21_V_per_m2": -1.51, "asymmetry": 0.16, "isotope": "45Sc", "quadrupole_coupling_size_MHz": 8.02, "highest_NQR_line_MHz": 1.71}, "Sc2": {"Vzz_1e21_V_per_m2": -1.5, "asymmetry": 0.15, "isotope": "45Sc", "quadrupole_coupling_size_MHz": 7.96, "highest_NQR_line_MHz": 1.7}, "As": {"Vzz_1e21_V_per_m2": -0.29, "asymmetry": 0.15, "Vzz_axis": "at 51° to its shortest bond (to Sc)", "isotope": "75As", "quadrupole_coupling_size_MHz": 2.21, "highest_NQR_line_MHz": 1.11}, "Te1": {"Vzz_1e21_V_per_m2": 5.13, "asymmetry": 0.35}, "Te2": {"Vzz_1e21_V_per_m2": 4.93, "asymmetry": 0.29}, "Se": {"Vzz_1e21_V_per_m2": -1.95, "asymmetry": 0.05}}}, "structure": {"cell": {"a": 6.911, "b": 11.98, "c": 7.028, "beta": 109.08}, "sites": [["Sc", "4i", 0.2524, 0, 0.7864], ["Sc", "8j", 0.2323, 0.1619, 0.2121], ["As", "2a", 0, 0, 0], ["Te", "2d", 0, 0.5, 0.5], ["Te", "4h", 0, 0.169, 0.5], ["Se", "4g", 0, 0.3338, 0]], "relaxed_in": "r²SCAN", "starting_structure": "a calculated one from the Alexandria database"}, "ground_state": {"method": "r²SCAN", "program": "dft", "energy_above_hull_meV_per_atom": 42, "magnetic_order": "none"}, "notes_on_the_results": {"notes": ["At As, a coarser mesh of k-points changes the gradient by 9%.", "By Löwdin's projections, As's p orbital along the axis of Vzz holds 1.39 electrons, and the two across it 1.38 each on average. These counts move charge from anions to cations, so they compare only between sites with like neighbours, and to about 0.03 electron. In our tests an imbalance of under 0.2 electron followed the gradient poorly.", "At Sc1, Sc2, Te1, Te2 and Se, a coarser mesh of k-points may change the gradient by up to a quarter, or by 0.04 × 10²¹ V/m² where it is small."]}, "run_times": {"this_property": ["r²SCAN single point with electric field gradients, 2 runs (12 atoms): 28 s (7×7×7 k-mesh) and 35 s (9×9×9 k-mesh) on 16 vCPUs (Intel Xeon).", "r²SCAN single point (12 atoms, 7×7×7 k-mesh): 48 s on 16 vCPUs (Intel Xeon).", "Together these used 30 vCPU-minutes."]}}